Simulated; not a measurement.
{"formula": "(NO2)2(S3O10)", "space_group": "Cc", "property": "spin–orbit splittings at the band edges", "method": {"name": "r²SCAN with spin–orbit coupling", "program": "dft", "known_error": "In our tests on 11 semiconductors with no atom heavier than tellurium, r²SCAN's split-off energies were typically 5% under the measured ones (in Carrier and Wei, arXiv:cond-mat/0403409), while its gaps are usually too narrow, and its spin splittings have had only one test against measurement (Sakano et al., arXiv:1205.3005)."}, "notes": ["The bands, and so the gap, were made self-consistent with spin–orbit coupling, with no atom moved.", "Coordinates of k are in the reciprocal axes of the conventional cell.", "The remaining notes are on the crystal's structure and ground state.", "In a crystal of molecules, the gap in r²SCAN+rVV10 was typically 35 to 45% narrower than by G₀W₀ in our tests."], "structure": {"cell": {"a": 19.248, "b": 7.056, "c": 7.485, "beta": 101.62}, "sites": [["N", "4a", 0, 0.1539, 0], ["N", "4a", 0.1941, 0.3461, 0.3443], ["S", "4a", 0.1999, 0.1791, 0.842], ["S", "4a", 0.3471, 0.2224, 0.9895], ["S", "4a", 0.4944, 0.1792, 0.9964], ["O", "4a", 0.0325, 0.4969, 0.5145], ["O", "4a", 0.0582, 0.1258, 0.0244], ["O", "4a", 0.1358, 0.374, 0.3103], ["O", "4a", 0.1617, 0.0029, 0.821], ["O", "4a", 0.1951, 0.2912, 0.0008], ["O", "4a", 0.1965, 0.291, 0.6793], ["O", "4a", 0.2526, 0.3239, 0.3775], ["O", "4a", 0.2852, 0.0902, 0.8876], ["O", "4a", 0.3469, 0.2245, 0.1794], ["O", "4a", 0.3471, 0.3969, 0.8927], ["O", "4a", 0.4091, 0.0903, 0.9523], ["O", "4a", 0.4415, 0.3235, 0.4751], ["O", "4a", 0.4982, 0.2908, 0.837], ["O", "4a", 0.4987, 0.2916, 0.1595]], "relaxed_in": "r²SCAN+rVV10", "starting_structure": "a calculated one from the Materials Project"}, "values": {"r²SCAN_gap_without_the_coupling_eV": 2.56, "r²SCAN_gap_with_the_coupling_eV": 2.56, "valence_top_at": "near k = (0, 0.5, 0)", "conduction_bottom_at": "zone-boundary point k = (0.5, 0.5, −0.5)", "valence_spin_splitting_meV": 0, "valence_spin_splitting_coefficient_α_eV_Å": "under 0.05", "conduction_spin_splitting_meV": 0, "conduction_spin_splitting_coefficient_α_eV_Å": "under 0.05"}, "ground_state": {"method": "r²SCAN+rVV10", "program": "dft", "energy_above_hull_meV_per_atom": 0, "magnetic_order": "none"}, "notes_on_the_results": {"notes": ["Without the coupling, neither edge is a threefold level that lies clear of the other bands, so no split-off energy is given.", "Spins at the valence edge: the band's two branches lie within 1 meV of each other. Near the zone-boundary point k = (0.5, 0.5, 0) they have no splitting that is linear in k, or one with a coefficient under 0.05 eV Å.", "Spins at the conduction edge: the band's two branches lie within 1 meV of each other. Near the zone-boundary point k = (0.5, 0.5, −0.5) they have no splitting that is linear in k, or one with a coefficient under 0.05 eV Å."]}, "run_times": {"this_property": ["r²SCAN single point (38 atoms, 24 k-points): 18 s on 4 vCPUs (AMD EPYC).", "r²SCAN single point (38 atoms, 100 k-points): 17 s on 16 vCPUs (AMD EPYC).", "r²SCAN single point with band energies, 3 runs (38 atoms, 24 k-points): from 53 s (bands at 33 k-points) to 92 s (bands at 65 k-points) on 16 vCPUs (AMD EPYC), summing to 3.6 min.", "r²SCAN+SOC single point with band energies (38 atoms, 24 k-points, with a search for the band edges): 32 min on 16 vCPUs (AMD EPYC).", "Together these used 9.7 vCPU-hours."]}}